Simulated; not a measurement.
{"formula": "SnGeSi2", "space_group": "I-42d", "property": "dielectric response", "method": {"name": "r²SCAN perturbation theory, at 0 K", "program": "dft", "known_error": "In our tests against measurements, in r²SCAN, electronic permittivities of main-group and closed-shell compounds were typically 4% too high (65 crystals), and static ones under 20 were 4% off (85, mostly measured at room temperature)."}, "notes": ["In our tests on crystals that have gaps under 1.5 eV and no Pb or Bi, the electronic permittivity was up to 40% off.", "The indices and the reflectance, at normal incidence, hold well below the gap and above the vibrations, and the polarisability is by Clausius and Mossotti's relation. A single permittivity is a mean over directions, and the single index and the reflectance follow from the mean electronic permittivity. The principal indices are listed lowest first, and the birefringence is their spread.", "Tensors have x along a and y in the plane of a and b, and a Born tensor is that of the atom at its site's listed position, with a row for each direction of the field.", "The listed frequencies are harmonic, at Γ and transverse, with each degenerate set given once. Stability away from Γ wasn't calculated.", "The static permittivity is for a cell that keeps its shape, so it leaves out any part from a piezoelectric strain.", "The values leave out spin–orbit coupling."], "caution": "Some of these results are doubtful; see the notes after them.", "structure": {"cell": {"a": 5.788, "c": 11.509}, "sites": [["Sn", "4a", 0, 0, 0], ["Ge", "4b", 0, 0, 0.5], ["Si", "8d", 0.2765, 0.25, 0.125]], "relaxed_in": "r²SCAN", "starting_structure": "a calculated one from the Alexandria database"}, "values": {"static_permittivity": 14.3, "electronic_permittivity": 14.2, "ionic_permittivity": 0.11, "refractive_index": 3.77, "principal_refractive_indices": [3.755, 3.773, 3.773], "birefringence": 0.018, "reflectance_below_the_gap": 0.337, "electronic_polarisability_Å3_per_formula_unit": 18.7, "static_permittivity_tensor": [[14.3, 0, 0], [0, 14.3, 0], [0, 0, 14.2]], "electronic_permittivity_tensor": [[14.2, 0, 0], [0, 14.2, 0], [0, 0, 14.1]], "born_charges_e": [{"site": "Sn", "mean": 0.73, "tensor": [[0.7, -0.13, 0], [0.13, 0.7, 0], [0, 0, 0.79]]}, {"site": "Ge", "mean": 0.04, "tensor": [[0.05, 0.12, 0], [-0.12, 0.05, 0], [0, 0, 0.01]]}, {"site": "Si", "mean": -0.38, "tensor": [[-0.38, 0, 0], [0, -0.37, -0.12], [0, -0.11, -0.4]]}], "infrared_active_frequencies_cm-1": [85, 115, 130, 183, 335, 358, 360, 386, 394], "permittivity_that_each_adds": [0.0, 0.03, 0.02, 0.01, 0.01, 0.02, 0.01, 0.02, 0.0], "other_optical_frequencies_cm-1": [111, 216, 324, 324, 374, 375], "highest_polar_longitudinal_frequency_cm-1": 394}, "ground_state": {"method": "r²SCAN", "program": "dft", "energy_above_hull_meV_per_atom": 99, "magnetic_order": "none"}, "notes_on_the_results": {"notes": ["The k-mesh may be coarse for the vibrations. It wasn't refined further, since a small error in their forces would change the static permittivity by under 4%.", "The least direct gap is only 0.90 eV in r²SCAN, whose gaps are usually too narrow, so the electronic permittivity and the figures that grow with it may be too large. In our tests r²SCAN's ε∞ was 7% above measurement in GaAs, but 29% in Cu₂O, whose band edge has d states.", "Of the 0.11 that the ions add to the mean permittivity, 0.03 comes from the vibration at 115 cm⁻¹ (kinetic energy 47% Ge, 39% Sn and 14% Si), 0.02 from that at 130 cm⁻¹ (54% Ge, 26% Sn and 20% Si) and 0.02 from that at 386 cm⁻¹ (74% Si and 22% Ge). The polar vibrations' mean frequency, weighted by what each adds and taken over inverse squares, is 163 cm⁻¹.", "The lowest optical vibration's kinetic energy is 67% Sn, 17% Si and 16% Ge, and the highest one's 76% Si and 24% Ge.", "The remaining notes are on the crystal's structure and ground state.", "At its size, the gap in r²SCAN is typically 20 to 40% too narrow, by our tests, and can be under half the real one."]}, "run_times": {"this_property": ["r²SCAN DFPT Γ-point phonons, permittivity and Born charges with their ground state (8 atoms, 147 k-points, 10×10×10 k-mesh for the density and further k-points of its own for the field's response): 1.7 min on 16 vCPUs (AMD EPYC)."]}}